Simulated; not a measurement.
{"formula": "Cs4Sr3F10", "space_group": "I4/mmm", "property": "orbital make-up of the electronic states", "method": {"name": "r²SCAN, with Löwdin's projections of the states", "program": "our DFT code", "known_error": "In our tests on 61 crystals, our DFT code and VASP agreed within 0.05 eV on a centre and 1 point on a share nine times in ten, but another choice of orbitals often changes a share by 10 to 60% of itself, and typically moves a centre by 0.1 eV, or by 0.3 for an early metal's d and 0.7 for a metal's p."}, "notes": ["Our DFT code projects the states on free atoms' orbitals, made orthogonal by Löwdin's method, and our own script averages over energy, so counts and shares are approximate.", "A shell's centre is the mean energy of the middle 80% of its filled states, over all its element's atoms, and its marks are the means around their 10% and 90% points. Its count includes its share of the bonds, so a formally empty shell has one too.", "What a shell has below the lowest energy that is counted, as in the 2s bands of N, O and F, is left out, so its count can be short.", "Energies are from the valence-band top, and states are counted down to −12 eV, or −17 for Cs 5p. A shell may have gaps between its marks, so its centre is a mean and needn't be a level. Weight in a distant band can pull a mark far out, and the centre too.", "The shares of the highest filled and the lowest empty state are means over any states that are degenerate with them. Those within 0.3 eV can differ, since a flatter band nearby can outweigh that state.", "The empty d shell of Sr is projected on for the shares, and not for the counts.", "The empty d shell of Cs isn't projected on, so the other atoms' shares take in part of that weight.", "The d shell of Sr is wide enough to take in part of the neighbours' states, so its weight in the filled states can be too high.", "These states are calculated without spin–orbit coupling, which would split Cs 5p.", "The remaining notes are on the crystal's structure and ground state.", "The gap of a halide in r²SCAN is typically 25 to 35% too narrow, by our tests."], "caution": "Some of these results are doubtful; see the notes after them.", "values": {"filled_shells": {"Cs 5p": {"electrons_per_atom": 5.9, "centre_eV": -5.04, "lower_mark_eV": -5.2, "upper_mark_eV": -4.8}, "F 2p": {"electrons_per_atom": 5.8, "centre_eV": -0.66, "lower_mark_eV": -1.3, "upper_mark_eV": -0.1}}, "shares_within_0.3_eV_of_the_valence_band_top_percent": {"F 2p": 95, "Sr 4d": 1, "the rest": 4}, "shares_within_0.3_eV_of_the_conduction_band_bottom_percent": {"F 2p": 1, "Sr 4d": 1, "the rest": 98}, "shares_of_the_highest_filled_state_percent": {"F 2p": 94, "the rest": 6}, "shares_of_the_lowest_empty_state_percent": {"the rest": 99}}, "structure": {"cell": {"a": 4.755, "c": 33.904}, "sites": [["Cs", "4e", 0, 0, 0.2955], ["Cs", "4e", 0, 0, 0.4304], ["Sr", "2a", 0, 0, 0], ["Sr", "4e", 0, 0, 0.1409], ["F", "4c", 0, 0.5, 0], ["F", "4e", 0, 0, 0.0703], ["F", "4e", 0, 0, 0.2113], ["F", "8g", 0, 0.5, 0.1395]], "relaxed_in": "r²SCAN", "starting_structure": "a calculated one from the Alexandria database"}, "ground_state": {"method": "r²SCAN", "program": "our DFT code", "energy_above_hull_meV_per_atom": 18, "magnetic_order": "none"}, "notes_on_the_results": {"notes": ["The highest energy at which Cs 5p holds most of the states is −4.80 eV, and the next band begins 3.20 eV above that.", "The rest of the states lies in shells that aren't named, such as most elements' outer s, or in no orbital, as between the atoms. At the conduction-band bottom it is so large that the named shells are a poor description. Most metals' empty p shells aren't projected on, so their neighbours' counts and shares take in part of that weight."]}, "run_times": {"this_property": ["Our DFT code, r²SCAN single point with density of states, 2 runs (17 atoms, 6×6×6 k-mesh, 12×12×12 k-mesh for the density of states): 56 to 66 s each on 16 vCPUs (Intel Xeon).", "Of these, the runs added for the analysis of the shells (methods run: r²SCAN) used 15 vCPU-minutes.", "Of these, the runs added for the analysis of the band edges (methods run: r²SCAN) used 18 vCPU-minutes.", "A calculation may also rest on runs that weren't added for it."]}}